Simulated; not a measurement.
{"formula": "MgScInI6", "space_group": "P312", "property": "refractive index and optical absorption", "method": {"name": "r²SCAN+rVV10 by independent particles, moved to HSE06's gap, without excitons, local fields, phonons or spin–orbit coupling", "program": "dft", "known_error": "In our tests on 54 crystals with direct gaps over 1.2 eV, it missed the refractive index measured below the gap by 3% on average, while Abbe numbers were about a quarter too high, and absorption near the edge was often only half the measured."}, "notes": ["If p, d or f levels of I form a band edge, spin–orbit coupling mixes them, which can brighten a weak or forbidden transition, though not one that parity forbids, and can shrink the spread between polarisations.", "The onsets share the error of HSE06's gap. In our tests on 31 oxides and halides of Zn, Cd, Ga, In, Ge, Sn or Sb, HSE06's gap was nearly always narrower than the measured one, by 0.55 eV on average.", "The remaining notes are on the crystal's structure and ground state.", "The gap of a halide in r²SCAN+rVV10 is typically 25 to 35% too narrow, by our tests."], "structure": {"cell": {"a": 7.458, "c": 7.325}, "sites": [["Mg", "1a", 0, 0, 0], ["Sc", "1c", "1/3", "2/3", 0], ["In", "1f", "2/3", "1/3", 0.5], ["I", "6l", 0.035, 0.3358, 0.2288]], "relaxed_in": "r²SCAN+rVV10", "starting_structure": "a calculated one from the Alexandria database"}, "values": {"refractive_index_at_long_wavelengths": 2.22, "electronic_permittivity": 4.94, "refractive_index_at_589_nm": 2.41, "refractive_index_at_589_nm_by_polarisation": {"across c": 2.4, "along c": 2.44}, "birefringence_at_long_wavelengths": 0.013, "birefringence_at_589_nm": 0.037, "abbe_number": null, "onset_of_direct_absorption_at_1_per_μm_eV": 2.56, "onset_above_band_gap_eV": 0.24, "onset_of_direct_absorption_at_10_per_μm_eV": 2.73, "direct_absorption_at_589_nm_per_μm": 0, "efficiency_of_an_ideal_solar_cell_0.5_μm_thick_by_direct_absorption_percent": 10.4}, "ground_state": {"method": "r²SCAN+rVV10", "program": "dft", "energy_above_hull_meV_per_atom": 47, "magnetic_order": "none"}, "notes_on_the_results": {"notes": ["Every transition is moved up by 0.68 eV, which makes the least direct gap 2.42 eV, as in HSE06. The band gap in HSE06 is 2.33 eV, and without phonons nothing is absorbed between the two.", "The transition across r²SCAN+rVV10's least direct gap, at A, is weak: its Kane energy 2|p|²/m is 0.03 eV, as a mean over polarisations (0.00 across c and 0.08 along c). The first transition at that point whose mean Kane energy is 1 eV or more lies 1.23 eV higher.", "Some polarisation reaches 1 per μm at 2.54 eV, and at 2.62 eV all of them do, a spread of 0.08 eV. By axis, it is first reached at 2.54 eV across c and 2.62 eV along c.", "Up to 9 eV, the mean ε₂, smoothed by 0.1 eV, has peaks of 2.8 at 2.9 eV, 4.6 at 4.0 eV, 5.4 at 4.8 eV and 5.2 at 6.0 eV.", "The mean index rises by 0.3026 from 656 to 486 nm, for an Abbe number of 4.7, which doesn't count, since the crystal absorbs at or near those wavelengths.", "Sunlight (AM1.5G) offers 8.5 mA/cm² above the band gap of 2.33 eV, of which a film 500 nm thick on a mirror, with no reflection at its front, absorbs 5.6 by direct transitions. With only the radiative loss of a perfect absorber with that gap, a film's efficiency would be 10.4%.", "Spin–orbit coupling, which is left out, narrows the band gap by 0.05 eV, but hardly changes the least direct one."]}, "run_times": {"this_property": ["HSE06 single point with band energies (9 atoms, 36 k-points, bands at 3 k-points): 29 s on 16 vCPUs (Intel Xeon).", "r²SCAN+rVV10 single point with independent-particle optics (9 atoms, 4×4×4 k-mesh, 133 bands, k·p interpolation between the k-points): 2.5 min on 4 vCPUs (Intel Xeon).", "r²SCAN+rVV10 single point with independent-particle optics (9 atoms, 4×4×4 k-mesh, 1 k-point for the optics, 25 empty bands): 70 s on 4 vCPUs (Intel Xeon).", "Together these used 23 vCPU-minutes."]}}